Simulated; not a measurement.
{"guest": "C", "face": "Pd(111)", "about": "C on the face and between the atoms under it. That bears on whether it gathers at the face of a growing film of Pd, or is buried in it.", "coverage": "1 C atom in the cell, or 1.7 on each nm²", "method": "Plane-wave PAW DFT in VASP 6.6.1, with its usual datasets at 450 eV. rev-vdW-DF2 made the structures, from the proposals of the learned potential PET-MAD. RPBE, BEEF-vdW and r²SCAN+rVV10 are single points on those, with all lengths scaled to each one's own lattice. The face is an ideal one, in a small cell with no other defect, and energies are electronic unless they say otherwise. The slab is Pd54, 11.3 Å thick with its lowest 18 atoms held, in a cell of 0.60 nm² by 24.8 Å. Its k-mesh is 3×3 for structures and 4×4 shifted for energies, which are extrapolated from a Gaussian smearing of 0.2 eV, and have a dipole correction. The slab's runs have no spin, and each state was tested for a magnet from one start in rev-vdW-DF2. Against rev-vdW-DF2's, lengths are +1.8% in RPBE, +1.8% in BEEF-vdW, -0.3% in r²SCAN+rVV10. A depth is measured from the surface that a ball of radius 4 Å traces as it rolls over the film's nuclei. An atom is on the face where that is negative, shallow down to 2.15 Å, and deep from there to 4.3 Å.", "search": "PET-MAD relaxed 70 starts of the atom, on the face and under it, and found 10 minima that leave the other atoms on their sites. DFT relaxed the lowest few of each zone. A zone's state is the lowest that ended there. Any structure in which whole planes of the film had slid was set aside, even if lower, since these values are for the unfaulted film. PET-MAD then tried 19 bands between near minima, and 48 pushes of the atom. A top is the highest saddle that DFT converged on the lowest route that was found between two states, and was followed down on both sides. A route may begin at any site on the face whose depth is less than −0.8 Å, since moves along the face are taken to be easier. A lower state or route may exist, and a hop this near the face needn't have the bulk's barrier.", "known_errors": ["Our check against measurements, mostly quoted ones, had only lone atoms in pure metals, with no halogen and only two on a lattice site. It added the interstitials' zero-point energies. For the deepest H's energy against the enthalpy of solution in the bulk, in 14 cases (H), rev-vdW-DF2 was off by a mean 0.11 eV (24% of their mean size), and by 21% in the changes between them, which met our mark. The first figure is 42% in RPBE, 52% in BEEF-vdW and 23% in r²SCAN+rVV10. For the face's state against the deepest, beside the enthalpy of segregation, in 15 cases (C, S, Si and H), rev-vdW-DF2 was off by a mean 0.29 eV (23% of their mean size), and by 56% in the changes between them, which missed our mark. The first figure is 25% in RPBE, 25% in BEEF-vdW and 30% in r²SCAN+rVV10. Those on a lattice site were off by 0.70 eV (50%) and 0.75 eV (79%), against measurements that we had marked beforehand as weak.", "For the barriers against measured ones, most of which are of diffusion in the bulk and were set beside the inner hop's, in 15 cases (C, H, N and O), rev-vdW-DF2 was off by a mean 0.24 eV (18% of their mean size), and by 34% in the changes between them, which missed our mark. The first figure is 17% in RPBE, 19% in BEEF-vdW and 19% in r²SCAN+rVV10.", "In random samples, the differences between a case's states and tops moved by a mean 0.01 eV (1% of their mean size) and at most 0.10 eV, in 174 cases, with two more k-points each way in rev-vdW-DF2. Lone atoms' formation energies then moved by a mean 0.01 eV (1% of their mean size) and at most 0.14 eV, in 171 cases. The Bader charges' grid wasn't tested.", "Our DFT code, a second code with its own datasets, differed on the energies between states and tops by a mean 0.02 eV (1% of their mean size) and at most 0.14 eV, in 122 cases, and in r²SCAN+rVV10 by a mean 0.02 eV (1% of their mean size) and at most 0.15 eV, in 122 cases. It didn't repeat the formation energies.", "On lattice sites, a larger slab moved those differences in rev-vdW-DF2 by a mean 0.11 eV (13% of their mean size) and at most 0.53 eV, in 18 cases, and the formation energies by a mean 0.09 eV (5% of their mean size) and at most 0.59 eV, in 20 cases.", "Between the atoms, a larger slab moved those differences in rev-vdW-DF2 by a mean 0.08 eV (4% of their mean size) and at most 0.37 eV, in 9 cases, and the formation energies by a mean 0.05 eV (4% of their mean size) and at most 0.20 eV, in 9 cases.", "With three times the starts, on the same potential, 1 of 119 states and 1 of 15 tops were new or over 0.05 eV lower."], "states": {"on the face": {"formation_energy_eV": {"from": "CH4 less 2 H2, in the gas", "rev-vdW-DF2": 1.85, "RPBE": 2.11, "BEEF-vdW": 2.0, "r²SCAN+rVV10": 1.93, "range": "0.26 eV, 13% of their mean size", "signs": "agree"}, "in_rev-vdW-DF2": {"depth_Å": -1.23, "height_over_the_clean_face's_outermost_atoms_Å": 0.96, "nearest_neighbours_Å": {"Pd": [1.88, 1.88, 1.88]}, "bader_charge_e": -0.18, "largest_move_of_a_film_atom_Å": 0.1, "strain_energy_of_the_film_without_its_guests_on_the_structures_mesh_eV": 0.1, "wavenumbers_cm-1": "489 559 562", "it_and_its_neighbours_Å": "C 0.00 0.00 0.96; Pd 0.00 1.65 0.07; Pd -1.43 -0.83 0.07; Pd 1.43 -0.83 0.07"}}, "shallow": {"formation_energy_eV": {"from": "CH4 less 2 H2, in the gas", "rev-vdW-DF2": 1.18, "RPBE": 1.5, "BEEF-vdW": 1.34, "r²SCAN+rVV10": 1.26, "range": "0.32 eV, 24% of their mean size", "signs": "agree"}, "energy_over_that_on_the_face_eV": {"rev-vdW-DF2": -0.67, "RPBE": -0.61, "BEEF-vdW": -0.66, "r²SCAN+rVV10": -0.68, "range": "0.07 eV, 11% of their mean size", "signs": "agree"}, "in_rev-vdW-DF2": {"depth_Å": 0.82, "height_over_the_clean_face's_outermost_atoms_Å": -0.96, "nearest_neighbours_Å": {"Pd": [2.0, 2.0, 2.0, 2.04, 2.04, 2.04]}, "bader_charge_e": -0.27, "largest_move_of_a_film_atom_Å": 0.19, "strain_energy_of_the_film_without_its_guests_on_the_structures_mesh_eV": 0.24, "wavenumbers_cm-1": "485 488 506", "it_and_its_neighbours_Å": "C 0.00 0.00 -0.96; Pd -1.42 0.82 0.18; Pd 0.00 -1.65 0.18; Pd 1.43 0.82 0.18; Pd 1.40 -0.81 -2.21; Pd -1.40 -0.81 -2.21; Pd 0.00 1.62 -2.21"}}, "deep": {"formation_energy_eV": {"from": "CH4 less 2 H2, in the gas", "rev-vdW-DF2": 1.49, "RPBE": 1.75, "BEEF-vdW": 1.56, "r²SCAN+rVV10": 1.58, "range": "0.26 eV, 16% of their mean size", "signs": "agree"}, "energy_over_that_on_the_face_eV": {"rev-vdW-DF2": -0.37, "RPBE": -0.36, "BEEF-vdW": -0.44, "r²SCAN+rVV10": -0.36, "range": "0.08 eV, 21% of their mean size", "signs": "agree"}, "in_rev-vdW-DF2": {"depth_Å": 3.28, "height_over_the_clean_face's_outermost_atoms_Å": -3.32, "nearest_neighbours_Å": {"Pd": [2.01, 2.01, 2.01, 2.02, 2.02, 2.02]}, "bader_charge_e": -0.28, "largest_move_of_a_film_atom_Å": 0.13, "strain_energy_of_the_film_without_its_guests_on_the_structures_mesh_eV": 0.2, "wavenumbers_cm-1": "510 513 520", "it_and_its_neighbours_Å": "C 0.00 0.00 -3.32; Pd -1.41 0.82 -2.16; Pd 0.00 -1.63 -2.16; Pd 1.41 0.82 -2.16; Pd 1.42 -0.82 -4.51; Pd 0.00 1.63 -4.51; Pd -1.42 -0.82 -4.51"}}}, "barriers": {"rates": "By transition-state theory for one atom, at kT/h over the highest in free energy of the top and the two states, with no tunnelling or count of equivalent paths. Only that atom vibrates, harmonically and as in rev-vdW-DF2, with modes under 50 cm⁻¹ raised to that. At a top it has the two modes across its own motion.", "°C": [200, 300, 400], "from the face to the shallow state": {"route": "PET-MAD's route has 2 saddles, of which DFT tried the highest 2. DFT tried the tops of 2 routes.", "inward": {"barrier_eV": {"rev-vdW-DF2": 0.28, "RPBE": 0.19, "BEEF-vdW": 0.19, "r²SCAN+rVV10": 0.27, "range": "0.09 eV, 39% of their mean size"}, "rev-vdW-DF2_zero_point_change_to_the_top_eV": -0.01, "rev-vdW-DF2_prefactor_at_300_°C_per_s": "6.6e+12", "log10_rate_constant_per_s": {"rev-vdW-DF2": [9.8, 10.4, 10.7], "RPBE": [10.9, 11.2, 11.5], "BEEF-vdW": [10.9, 11.2, 11.5], "r²SCAN+rVV10": [10.0, 10.5, 10.9], "range": [1.1, 0.8, 0.8]}}, "outward": {"barrier_eV": {"rev-vdW-DF2": 0.96, "RPBE": 0.79, "BEEF-vdW": 0.85, "r²SCAN+rVV10": 0.94, "range": "0.17 eV, 19% of their mean size"}, "rev-vdW-DF2_zero_point_change_to_the_top_eV": 0.0, "rev-vdW-DF2_prefactor_at_300_°C_per_s": "5.9e+12", "log10_rate_constant_per_s": {"rev-vdW-DF2": [2.5, 4.3, 5.6], "RPBE": [4.3, 5.8, 6.8], "BEEF-vdW": [3.7, 5.3, 6.4], "r²SCAN+rVV10": [2.7, 4.4, 5.7], "range": [1.8, 1.5, 1.2]}}, "top_in_rev-vdW-DF2": {"depth_Å": -0.62, "height_over_the_clean_face's_outermost_atoms_Å": 0.34, "nearest_neighbours_Å": {"Pd": [1.82, 1.82, 1.82]}, "bader_charge_e": -0.18, "largest_move_of_a_film_atom_Å": 0.26, "strain_energy_of_the_film_without_its_guests_on_the_structures_mesh_eV": 0.58, "wavenumbers_cm-1": "761 763", "it_and_its_neighbours_Å": "C 0.00 0.00 0.34; Pd 0.00 1.81 0.14; Pd -1.57 -0.91 0.14; Pd 1.57 -0.91 0.14"}, "minima_on_its_two_sides_in_rev-vdW-DF2": {"outer": {"is": "on the face", "depth_Å": -1.24, "eV_against_the_top_on_the_structures_mesh": -0.34}, "inner": {"is": "shallow", "depth_Å": 0.33, "eV_against_the_top_on_the_structures_mesh": -0.52}}}, "from the shallow state to the deep state": {"route": "PET-MAD's route has 2 saddles, of which DFT tried the highest 1.", "inward": {"barrier_eV": {"rev-vdW-DF2": 1.76, "RPBE": 1.55, "BEEF-vdW": 1.5, "r²SCAN+rVV10": 1.79, "range": "0.29 eV, 18% of their mean size"}, "rev-vdW-DF2_zero_point_change_to_the_top_eV": 0.0, "rev-vdW-DF2_prefactor_at_300_°C_per_s": "5.8e+12", "log10_rate_constant_per_s": {"rev-vdW-DF2": [-6.0, -2.7, -0.4], "RPBE": [-3.8, -0.9, 1.1], "BEEF-vdW": [-3.2, -0.4, 1.5], "r²SCAN+rVV10": [-6.3, -3.0, -0.6], "range": [3.1, 2.6, 2.1]}}, "outward": {"barrier_eV": {"rev-vdW-DF2": 1.45, "RPBE": 1.3, "BEEF-vdW": 1.27, "r²SCAN+rVV10": 1.47, "range": "0.20 eV, 15% of their mean size"}, "rev-vdW-DF2_zero_point_change_to_the_top_eV": 0.0, "rev-vdW-DF2_prefactor_at_300_°C_per_s": "6.2e+12", "log10_rate_constant_per_s": {"rev-vdW-DF2": [-2.7, 0.0, 1.9], "RPBE": [-1.1, 1.4, 3.1], "BEEF-vdW": [-0.8, 1.6, 3.3], "r²SCAN+rVV10": [-2.9, -0.1, 1.8], "range": [2.1, 1.7, 1.5]}}, "top_in_rev-vdW-DF2": {"depth_Å": 2.23, "height_over_the_clean_face's_outermost_atoms_Å": -2.43, "nearest_neighbours_Å": {"Pd": [1.83, 1.83, 1.83]}, "bader_charge_e": -0.18, "largest_move_of_a_film_atom_Å": 0.23, "strain_energy_of_the_film_without_its_guests_on_the_structures_mesh_eV": 0.71, "wavenumbers_cm-1": "767 771", "it_and_its_neighbours_Å": "C 0.00 0.00 -2.43; Pd 1.58 0.91 -2.23; Pd -1.58 0.91 -2.23; Pd 0.00 -1.82 -2.23"}, "minima_on_its_two_sides_in_rev-vdW-DF2": {"outer": {"is": "shallow", "depth_Å": 1.62, "eV_against_the_top_on_the_structures_mesh": -1.12}, "inner": {"is": "deep", "depth_Å": 3.29, "eV_against_the_top_on_the_structures_mesh": -1.47}}}}, "run_times": ["rev-vdW-DF2 single points on a crystal at several volumes in VASP (1 atoms): 374 s on 16 vCPUs (AMD EPYC).", "RPBE single points on a crystal at several volumes in VASP (1 atoms): 25 s on 16 vCPUs (AMD EPYC).", "BEEF-vdW single points on a crystal at several volumes in VASP (1 atoms): 225 s on 16 vCPUs (Intel Xeon).", "r²SCAN+rVV10 single points on a crystal at several volumes in VASP (1 atoms): 84 s on 16 vCPUs (AMD EPYC).", "a search with the learned potential PET-MAD, 6 runs (54 to 55 atoms): 3 to 965 s each on 16 vCPUs (AMD EPYC, Intel Xeon).", "rev-vdW-DF2 relaxation of a slab in VASP, with the learned potential PET-MAD choosing the steps, 9 runs (54 to 55 atoms): 512 to 17,635 s each on 16 vCPUs (AMD EPYC, Intel Xeon).", "rev-vdW-DF2 single point on a slab in VASP, with Bader's charges by critic2, 7 runs (54 to 55 atoms): 522 to 746 s each on 16 vCPUs (AMD EPYC, Intel Xeon).", "RPBE, BEEF-vdW and r²SCAN+rVV10 single points on a slab in VASP, 6 runs (54 to 55 atoms): 1,892 to 5,696 s each on 16 vCPUs (AMD EPYC, Intel Xeon).", "rev-vdW-DF2 test for spin in VASP (54 atoms): 1,573 s on 16 vCPUs (AMD EPYC).", "rev-vdW-DF2 test for spin, force constants of a guest, and single point without it in VASP, 5 runs (55 atoms): 2,216 to 5,542 s each on 16 vCPUs (AMD EPYC, Intel Xeon).", "rev-vdW-DF2 search for a saddle in VASP, with the learned potential PET-MAD choosing the steps, 4 runs (55 atoms): 1,295 to 1,494 s each on 16 vCPUs (AMD EPYC, Intel Xeon).", "rev-vdW-DF2 relaxations from a saddle's two sides in VASP, with the learned potential PET-MAD choosing the steps, 2 runs (55 atoms): 2,047 to 3,118 s each on 16 vCPUs (AMD EPYC, Intel Xeon).", "rev-vdW-DF2 relaxation of a molecule, and its single points in four functionals, in VASP, 2 runs (2 to 5 atoms): 132 to 153 s each on 16 vCPUs (AMD EPYC)."]}